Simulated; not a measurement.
{"formula": "Ir12In2Si7", "space_group": "P-6", "property": "Mössbauer parameters", "of": {"nucleus": "193Ir"}, "method": {"name": "r²SCAN", "program": "dft", "known_error": "These runs use's own PAW data, which differ from the ground state's."}, "notes": ["Spin–orbit coupling is left out, which can move the gradients at and beside Ir and In. In our tests it moved some heavy elements' by next to nothing, and Bi's in Bi₂Se₃ by over half."], "structure": {"cell": {"a": 9.798, "c": 3.725}, "sites": [["Ir", "3j", 0.1208, 0.4116, 0], ["Ir", "3j", 0.3987, 0.2102, 0], ["Ir", "3k", 0.0444, 0.7846, 0.5], ["Ir", "3k", 0.5315, 0.0858, 0.5], ["In", "1a", 0, 0, 0], ["In", "1d", "1/3", "2/3", 0.5], ["Si", "1e", "2/3", "1/3", 0], ["Si", "3j", 0.0657, 0.6241, 0], ["Si", "3k", 0.2644, 0.0377, 0.5]], "relaxed_in": "r²SCAN", "starting_structure": "a calculated one from the Alexandria database"}, "values": {"sites": {"Ir1": {"isomer_shift_mm_per_s": -0.41, "quadrupole_splitting_mm_per_s": -3.33, "Vzz_1e21_V_per_m2": -21.0, "asymmetry": 0.42, "Vzz_axis": "at right angles to c"}, "Ir2": {"isomer_shift_mm_per_s": -0.25, "quadrupole_splitting_mm_per_s": 0.38, "Vzz_1e21_V_per_m2": 2.41, "asymmetry": 0.24, "Vzz_axis": "at right angles to c"}, "Ir3": {"isomer_shift_mm_per_s": -0.32, "quadrupole_splitting_mm_per_s": -2.93, "Vzz_1e21_V_per_m2": -18.8, "asymmetry": 0.25, "Vzz_axis": "at right angles to c"}, "Ir4": {"isomer_shift_mm_per_s": -1.15, "quadrupole_splitting_mm_per_s": 1.0, "Vzz_1e21_V_per_m2": 6.25, "asymmetry": 0.47, "Vzz_axis": "at right angles to c"}}, "mean_isomer_shift_mm_per_s": -0.53}, "ground_state": {"method": "r²SCAN", "program": "dft", "energy_above_hull_meV_per_atom": 83, "magnetic_order": "none"}, "notes_on_the_results": {"notes": ["The parameters are for atoms at rest. Velocities are for the γ ray of 73 keV. The splitting has the sign of eQVzz, for the ground level's tabulated quadrupole moment Q of +751 mb (Stone, IAEA, INDC(NDS)-0833, 2021). A site's number counts its element's sites in the structure's order.", "By Löwdin's projections in the DFT code, Ir1's d orbitals hold 8.12 electrons, and dxy + dx²−y² − (dxz + dyz)/2 − dz² is +0.10, with z along the axis of Vzz; Ir3's d orbitals hold 8.11 electrons, and dxy + dx²−y² − (dxz + dyz)/2 − dz² is +0.09, with z along the axis of Vzz; Ir4's d orbitals hold 8.10 electrons, and dxy + dx²−y² − (dxz + dyz)/2 − dz² is −0.10, with z along the axis of Vzz. These counts move charge from anions to cations, so they compare only between sites with like neighbours, and to about 0.03 electron. A positive imbalance makes Vzz more positive, but uneven p orbitals, which aren't counted, often outweigh it.", "The isomer shift is against Ir metal, from the density at the nucleus by a straight line that is fitted to the measured shifts of 7 sites. So few sites make the known error itself unsure, and five of them are complex ions, which we calculated in salts of our own choice."]}, "run_times": {"this_property": ["r²SCAN single point with electric field gradients (21 atoms, 833 k-points): 2.0 min on 4 vCPUs (Intel Xeon).", "r²SCAN single point with electric field gradients on a coarser k-mesh as a check (21 atoms, 325 k-points): 7.1 min on 4 vCPUs (Intel Xeon).", "r²SCAN single point (21 atoms, 325 k-points): 13 s on 16 vCPUs (AMD EPYC).", "Together these used 40 vCPU-minutes."]}}